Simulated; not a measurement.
{"material": "amorphous La₀.₇Ca₀.₃O₁.₃₅ on 4H-SiC", "family": "amorphous insulators on GaN and silicon carbide", "design": {"channel": "4H-SiC", "host": "La", "guest": "Ca", "share": 0.3, "nitrogen": 0}, "what": "one cell of amorphous La₀.₇Ca₀.₃O₁.₃₅", "formula": "Ca12La28O54", "method": "Quenched from the melt with the learned potential PET-MAD, which also gave the vibrations, and relaxed with its cell in r²SCAN (our DFT code). The gap with vibrations is from one snapshot, so its difference from the gap at rest is noisy. A gap is at Γ. It passes over one filled level for every 20 anions, and up to as many empty ones that are spread over fewer than ten atoms. The optical permittivity is from r²SCAN in VASP.", "check_against_measurements": {"summary": "Barriers for holes were compared with 18 photoemission values from three groups, mostly of simple oxides on GaN. A change of insulator within one group's values was 0.63 eV off, against 1.03 eV for predicting no change, but among the metal oxides alone it was hardly better than predicting no change. Barriers for electrons failed the same check (1.6 eV off, no better than no change), and oxynitrides, the interface's own dipole and the other properties are unchecked.", "properties": {"barrier for holes": {"bar": "missed, with an error in a change of 0.63 eV, where 0.5 was allowed and predicting no change gives 1.03", "least_change_taken_as_resolved": "0.65 eV"}}, "failed": {"barrier for electrons": "an error in a change of 1.63 eV, against a bar of 0.50 and 1.60 for predicting no change"}}, "known_limit": "Against 12 measured cases on GaN and SiC, ten of this method's conduction edges were within about 0.8 eV, as often high as low. MgO's was about 3 eV too low, and that of an oxide of Al and Ti 1.5 eV too high. So a change in the barrier for electrons between insulators was no better than predicting none.", "caveats": ["By our own rule, a cell is partly crystallised if its cations' strongest Bragg peak is over half a perfect crystal's. Glassy ones have 0.15 to 0.4 of it, and some lie between.", "The hybrid's gaps of these glasses can miss those of real films by about 2 eV either way. Silica's is 9.9 eV against a measured 8.9 (Afanas'ev and Stesmans, 2000), and MgO's barriers on GaN are 2.3 eV for holes and 0.1 for electrons, against a measured 1.2 and 2.8 (Supardan and colleagues, 2019)."], "quench_ps": 13.8, "partly_crystallised": false, "density_g_cm3": 4.968, "optical_permittivity_zz": 3.779, "gap_ev": {"r2scan": 3.392, "hse06": 4.334, "dielectric_dependent_pbe0": 5.186, "dielectric_dependent_pbe0_with_vibrations": 4.96}, "cations": {"Ca": {"anions_around": 5.083, "median_bond_angstrom": 2.354}, "La": {"anions_around": 5.964, "median_bond_angstrom": 2.445}}, "largest_force_left_ev_angstrom": 0.041, "structure_from_learned_potential": {"lattice_angstrom": [[12.015, 0.0, 0.0], [0.0, 12.015, 0.0], [0.0, 0.0, 12.015]], "sites_fractional": [["La", 0.1755, 0.6694, 0.9919], ["Ca", 0.7195, 0.6684, 0.3839], ["O", 0.8179, 0.7085, 0.5548], ["Ca", 0.4554, 0.994, 0.0972], ["O", 0.4966, 0.3534, 0.5395], ["O", 0.0023, 0.3475, 0.8054], ["O", 0.8496, 0.1297, 0.8356], ["La", 0.1676, 0.2667, 0.7081], ["O", 0.31, 0.0926, 0.041], ["La", 0.6897, 0.5444, 0.677], ["O", 0.086, 0.7259, 0.3235], ["O", 0.3153, 0.3325, 0.8078], ["Ca", 0.4344, 0.8068, 0.8884], ["La", 0.8447, 0.2764, 0.6913], ["O", 0.5265, 0.6433, 0.9591], ["O", 0.5558, 0.8424, 0.0573], ["O", 0.3098, 0.8298, 0.05], ["O", 0.1211, 0.1245, 0.8224], ["O", 0.5439, 0.9284, 0.55], ["La", 0.6905, 0.7361, 0.9407], ["Ca", 0.9398, 0.7075, 0.7151], ["O", 0.499, 0.5175, 0.712], ["La", 0.1963, 0.9759, 0.9328], ["O", 0.1131, 0.9255, 0.5735], ["La", 0.9726, 0.8276, 0.4541], ["O", 0.341, 0.725, 0.54], ["La", 0.9328, 0.3616, 0.22], ["O", 0.8384, 0.7993, 0.2948], ["O", 0.5376, 0.9994, 0.2626], ["La", 0.6779, 0.3712, 0.4411], ["Ca", 0.226, 0.6469, 0.4175], ["La", 0.162, 0.074, 0.4655], ["La", 0.9173, 0.5066, 0.9298], ["La", 0.4501, 0.6932, 0.1447], ["O", 0.5732, 0.7502, 0.295], ["O", 0.295, 0.6804, 0.8368], ["O", 0.2838, 0.0034, 0.3307], ["La", 0.8804, 0.1323, 0.4227], ["O", 0.0189, 0.1706, 0.5903], ["O", 0.0775, 0.8685, 0.8169], ["La", 0.4052, 0.5208, 0.8783], ["La", 0.4374, 0.0252, 0.6735], ["La", 0.9428, 0.6621, 0.1988], ["O", 0.3269, 0.9227, 0.7859], ["O", 0.3152, 0.288, 0.208], ["O", 0.0517, 0.8071, 0.0877], ["Ca", 0.6748, 0.3022, 0.9581], ["O", 0.0606, 0.0591, 0.0662], ["O", 0.1387, 0.3004, 0.0615], ["O", 0.0415, 0.2283, 0.3139], ["O", 0.5486, 0.2991, 0.3162], ["O", 0.694, 0.3654, 0.7793], ["La", 0.5053, 0.3096, 0.7257], ["La", 0.7121, 0.8681, 0.6276], ["La", 0.9262, 0.9667, 0.1683], ["O", 0.6134, 0.1291, 0.0351], ["O", 0.5992, 0.8674, 0.8008], ["O", 0.0374, 0.9732, 0.3352], ["O", 0.8662, 0.5264, 0.3293], ["O", 0.032, 0.6426, 0.8687], ["Ca", 0.2134, 0.4451, 0.1847], ["La", 0.3787, 0.2985, 0.3911], ["La", 0.3401, 0.2745, 0.0097], ["La", 0.6955, 0.0223, 0.8924], ["La", 0.6425, 0.1628, 0.2259], ["O", 0.6205, 0.558, 0.4906], ["O", 0.7967, 0.9047, 0.0302], ["O", 0.7867, 0.0425, 0.2692], ["O", 0.2993, 0.1595, 0.5836], ["O", 0.841, 0.8707, 0.7773], ["O", 0.7999, 0.6218, 0.8109], ["O", 0.0506, 0.5269, 0.1085], ["O", 0.827, 0.4412, 0.5868], ["La", 0.1901, 0.8641, 0.2267], ["Ca", 0.4407, 0.5474, 0.5329], ["Ca", 0.9395, 0.5497, 0.4995], ["La", 0.9805, 0.0064, 0.7123], ["O", 0.7512, 0.2152, 0.5349], ["O", 0.0678, 0.6738, 0.5719], ["O", 0.8514, 0.3382, 0.0394], ["O", 0.8607, 0.9669, 0.5504], ["O", 0.3038, 0.4769, 0.3934], ["O", 0.8359, 0.6524, 0.0368], ["Ca", 0.9395, 0.8088, 0.9361], ["Ca", 0.1744, 0.1607, 0.1876], ["O", 0.3147, 0.5504, 0.0682], ["Ca", 0.6789, 0.8803, 0.2078], ["La", 0.2164, 0.7768, 0.6791], ["La", 0.9985, 0.217, 0.9568], ["La", 0.4477, 0.8744, 0.3917], ["O", 0.5599, 0.1255, 0.7722], ["O", 0.5022, 0.3582, 0.9428], ["O", 0.7922, 0.2761, 0.3059], ["O", 0.328, 0.7504, 0.2858]]}, "structure_after_r2scan": {"lattice_angstrom": [[11.92, 0.16, 0.144], [0.16, 12.333, 0.268], [0.144, 0.268, 11.91]], "sites_fractional": [["La", 0.1804, 0.6764, 0.9934], ["Ca", 0.72, 0.6673, 0.3842], ["O", 0.8156, 0.7037, 0.5537], ["Ca", 0.4545, 0.0005, 0.0964], ["O", 0.4898, 0.3593, 0.5422], ["O", 0.0014, 0.3423, 0.8005], ["O", 0.8457, 0.1221, 0.8334], ["La", 0.1617, 0.2635, 0.7027], ["O", 0.3087, 0.1036, 0.0401], ["La", 0.6924, 0.5372, 0.6767], ["O", 0.0844, 0.7251, 0.3244], ["O", 0.308, 0.3218, 0.8071], ["Ca", 0.4408, 0.8142, 0.8841], ["La", 0.8449, 0.2744, 0.6874], ["O", 0.5371, 0.6502, 0.957], ["O", 0.5587, 0.8525, 0.0492], ["O", 0.3134, 0.8368, 0.0497], ["O", 0.1167, 0.123, 0.8205], ["O", 0.5419, 0.9305, 0.5453], ["La", 0.7034, 0.7391, 0.9347], ["Ca", 0.9375, 0.6968, 0.7133], ["O", 0.4985, 0.5159, 0.7138], ["La", 0.2019, 0.983, 0.9316], ["O", 0.1112, 0.9233, 0.5744], ["La", 0.9724, 0.8269, 0.4549], ["O", 0.3436, 0.7256, 0.5407], ["La", 0.9416, 0.3572, 0.2147], ["O", 0.8398, 0.7978, 0.2953], ["O", 0.5355, 0.9952, 0.2601], ["La", 0.6786, 0.3715, 0.4339], ["Ca", 0.2232, 0.6505, 0.426], ["La", 0.1572, 0.0722, 0.4605], ["La", 0.9314, 0.5061, 0.9342], ["La", 0.4551, 0.7034, 0.1443], ["O", 0.5749, 0.7505, 0.2919], ["O", 0.3064, 0.6881, 0.8405], ["O", 0.2839, 0.9892, 0.335], ["La", 0.876, 0.1294, 0.4189], ["O", 0.0143, 0.1647, 0.5916], ["O", 0.0891, 0.8747, 0.8262], ["La", 0.4196, 0.5309, 0.889], ["La", 0.4364, 0.0354, 0.6621], ["La", 0.946, 0.6608, 0.2008], ["O", 0.3301, 0.927, 0.7764], ["O", 0.3008, 0.2942, 0.2135], ["O", 0.0541, 0.8054, 0.09], ["Ca", 0.6728, 0.3055, 0.963], ["O", 0.0625, 0.0555, 0.0685], ["O", 0.1049, 0.295, 0.0719], ["O", 0.0381, 0.2165, 0.3226], ["O", 0.5455, 0.2942, 0.3219], ["O", 0.6893, 0.3589, 0.7785], ["La", 0.5, 0.3106, 0.7322], ["La", 0.7112, 0.8667, 0.6256], ["La", 0.9242, 0.9598, 0.1666], ["O", 0.6171, 0.132, 0.0378], ["O", 0.6058, 0.8712, 0.7969], ["O", 0.037, 0.9707, 0.3332], ["O", 0.8699, 0.5235, 0.3287], ["O", 0.0426, 0.6443, 0.865], ["Ca", 0.225, 0.4629, 0.2052], ["La", 0.3724, 0.3027, 0.4016], ["La", 0.3246, 0.2827, 0.0101], ["La", 0.6877, 0.0237, 0.8939], ["La", 0.6365, 0.1576, 0.2315], ["O", 0.6208, 0.5538, 0.4884], ["O", 0.8001, 0.903, 0.0268], ["O", 0.7851, 0.0396, 0.2694], ["O", 0.2951, 0.1671, 0.5643], ["O", 0.8468, 0.8531, 0.7751], ["O", 0.8022, 0.6071, 0.8126], ["O", 0.0608, 0.5302, 0.1124], ["O", 0.8318, 0.4396, 0.5839], ["La", 0.1904, 0.8645, 0.2266], ["Ca", 0.4414, 0.5468, 0.5357], ["Ca", 0.9433, 0.5504, 0.4962], ["La", 0.9793, 0.002, 0.7129], ["O", 0.7501, 0.221, 0.5333], ["O", 0.0712, 0.6742, 0.5712], ["O", 0.8505, 0.3433, 0.0357], ["O", 0.8592, 0.9662, 0.5512], ["O", 0.2905, 0.4797, 0.3936], ["O", 0.8459, 0.653, 0.035], ["Ca", 0.9477, 0.809, 0.9352], ["Ca", 0.1668, 0.16, 0.1883], ["O", 0.3224, 0.561, 0.0742], ["Ca", 0.6779, 0.8817, 0.2029], ["La", 0.2185, 0.7801, 0.6835], ["La", 0.9876, 0.2104, 0.9546], ["La", 0.4439, 0.8666, 0.3943], ["O", 0.5509, 0.1233, 0.7706], ["O", 0.4944, 0.3574, 0.9482], ["O", 0.7914, 0.2732, 0.2974], ["O", 0.3282, 0.7483, 0.2872]]}, "run_times": ["r²SCAN and HSE06 on the channel's crystal in our DFT code (8 atoms): 8 s on 16 vCPUs (Intel Xeon).", "melt, quench and vibrations of the glass with PET-MAD, 6 runs (94 atoms): 1,163 to 2,725 s each on 4 vCPUs (AMD EPYC, Intel Xeon).", "r²SCAN relaxation of the glass in our DFT code, 6 runs (94 atoms): 136 to 873 s each on 16 vCPUs (AMD EPYC, Intel Xeon).", "levels of the glass in our DFT code, once with HSE06 and twice with dielectric-dependent PBE0, 6 runs (94 atoms): 455 to 808 s each on 16 vCPUs (AMD EPYC, Intel Xeon).", "melt and quench of the insulator on the channel with PET-MAD, 10 runs (267 atoms): 797 to 1,412 s each on 16 vCPUs (AMD EPYC, Intel Xeon).", "r²SCAN relaxation of the stack in our DFT code, 10 runs (363 atoms): 233 to 572 s each on 16 vCPUs (AMD EPYC, Intel Xeon)."]}